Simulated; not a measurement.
{"formula": "LaAu3Zn2", "space_group": "Cmcm", "property": "Mössbauer parameters", "of": {"nucleus": "197Au"}, "method": {"name": "r²SCAN", "program": "dft", "known_error": "Those of linear gold(I) were 11 to 38% too small, and those of square-planar gold(III) up to 1.9 mm/s off, most of all where the measured one is near zero."}, "notes": ["Spin–orbit coupling is left out, which can move the gradients at and beside Au. In our tests it moved some heavy elements' by next to nothing, and Bi's in Bi₂Se₃ by over half.", "The line was fitted to shifts from −1.47 to +2.45 mm/s, so one outside that range may be further off."], "caution": "Some of these results are doubtful; see the notes after them.", "values": {"sites": {"Au1": {"isomer_shift_mm_per_s": null, "quadrupole_splitting_mm_per_s": 1.04, "Vzz_1e21_V_per_m2": 8.88, "asymmetry": 0.79, "Vzz_axis": "along b"}, "Au2": {"isomer_shift_mm_per_s": null, "quadrupole_splitting_mm_per_s": -1.88, "Vzz_1e21_V_per_m2": -17.4, "asymmetry": 0.33, "Vzz_axis": "at 33° to its shortest bond (to Zn)"}}}, "structure": {"cell": {"a": 10.279, "b": 8.799, "c": 5.369}, "sites": [["La", "4c", 0, 0.1923, 0.25], ["Au", "4c", 0, 0.5529, 0.25], ["Au", "8g", 0.1769, 0.786, 0.25], ["Zn", "8e", 0.2803, 0, 0]], "relaxed_in": "r²SCAN", "starting_structure": "a calculated one from the Alexandria database"}, "ground_state": {"method": "r²SCAN", "program": "dft", "energy_above_hull_meV_per_atom": 33, "magnetic_order": "none"}, "notes_on_the_results": {"notes": ["The parameters are for atoms at rest. Velocities are for the γ ray of 77.3 keV. The splitting has the sign of eQVzz, for the ground level's tabulated quadrupole moment Q of +547 mb (Stone, IAEA, INDC(NDS)-0833, 2021). A site's number counts its element's sites in the structure's order.", "At Au1 the isomer shift comes out as +3.47 mm/s.", "At Au1, a coarser mesh of k-points changes the quadrupole splitting by 0.09 mm/s.", "At Au2 the isomer shift comes out as +4.07 mm/s.", "By Löwdin's projections in the DFT code, Au1's d orbitals hold 9.72 electrons, and dxy + dx²−y² − (dxz + dyz)/2 − dz² is +0.02, with z along the axis of Vzz; Au2's d orbitals hold 9.71 electrons, and dxy + dx²−y² − (dxz + dyz)/2 − dz² is 0.00, with z along the axis of Vzz. These counts move charge from anions to cations, so they compare only between sites with like neighbours, and to about 0.03 electron. A positive imbalance makes Vzz more positive, but uneven p orbitals, which aren't counted, often outweigh it.", "The isomer shift is against a source in Pt, from the density at the nucleus by a straight line that is fitted to the measured shifts of 12 sites. It misses those by nearly a fifth of their range, so the shift isn't given as a value."]}, "run_times": {"this_property": ["r²SCAN single point with electric field gradients (12 atoms, 768 k-points): 74 s on 4 vCPUs (Intel Xeon).", "r²SCAN single point with electric field gradients on a coarser k-mesh as a check (12 atoms, 360 k-points): 57 s on 4 vCPUs (Intel Xeon).", "r²SCAN single point (12 atoms, 360 k-points): 63 s on 4 vCPUs (AMD EPYC).", "Together these used 13 vCPU-minutes."]}}